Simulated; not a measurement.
{"formula": "TlCu2F4", "space_group": "C2/c", "property": "orbital make-up of the electronic states", "method": {"name": "r²SCAN+U (U = 3 eV on Cu), with Löwdin's projections of the states", "program": "our DFT code", "known_error": "In our tests on eleven compounds of Cr to Ni, VASP's U, which acts on other orbitals than our DFT code's, gave the d states 1 to 9 points more of the valence edge, in one made the lowest empty state another band's, and moved the d states' centre up by up to 0.4 eV and the anion's p down by up to 0.6 in the five where those were compared, while another choice of orbitals often changes a share by 10 to 60% of itself."}, "notes": ["Our DFT code projects the states on free atoms' orbitals, made orthogonal by Löwdin's method, and our own script averages over energy, so counts and shares are approximate.", "A shell's centre is the mean energy of the middle 80% of its filled states, over all its element's atoms, and its marks are the means around their 10% and 90% points. Its count includes its share of the bonds, so a formally empty shell has one too.", "What a shell has below the lowest energy that is counted, as in the 2s bands of N, O and F, is left out, so its count can be short.", "Energies are from the valence-band top, and states are counted down to −12 eV, or −17 for Tl 6s. A shell may have gaps between its marks, so its centre is a mean and needn't be a level. Weight in a distant band can pull a mark far out, and the centre too.", "The U lowers the filled states of the shell that it acts on and raises the empty ones, so these figures depend on its size.", "The shares of the highest filled and the lowest empty state are means over any states that are degenerate with them. Those within 0.3 eV can differ, since a flatter band nearby can outweigh that state.", "The rest of the states lies in shells that aren't named, such as most elements' outer s, or in no orbital, as between the atoms. Most metals' empty p shells aren't projected on, so their neighbours' counts and shares take in part of that weight.", "These states are calculated without spin–orbit coupling, which would split Tl 6p.", "The remaining notes are on the crystal's structure and ground state.", "In our tests on five chlorides and bromides, the gap in r²SCAN with a U was up to 1.5 eV too narrow. We have tested no fluoride, whose gap may be several eV too narrow.", "r²SCAN+U can choose the wrong magnetic order, or give one to a crystal that really has none.", "Where Cu is beyond divalent, the gap and the moments can be false: r²SCAN with a U gave both to LaCuO₃, whose films are paramagnetic metals (Wang et al., arXiv:2504.07369, 2025).", "With a U, an order of the d orbitals can distort a crystal far more than it really does."], "caution": "The crystal's structure or ground state is in some doubt; see the notes after the results.", "structure": {"cell": {"a": 8.166, "b": 10.721, "c": 5.804, "beta": 125.38}, "sites": [["Tl", "4e", 0, 0.3795, 0.25], ["Cu", "4a", 0, 0, 0], ["Cu", "4c", 0.25, 0.25, 0], ["F", "8f", 0.1159, 0.1859, 0.628], ["F", "8f", 0.2348, 0.4138, 0.8599]], "relaxed_in": "r²SCAN+U (U = 3 eV on Cu)", "starting_structure": "a calculated one from the Alexandria database"}, "values": {"filled_shells": {"Tl 6s": {"electrons_per_atom": 1.9, "centre_eV": -3.72, "lower_mark_eV": -6.9, "upper_mark_eV": -2.1}, "Tl 6p": {"electrons_per_atom": 0.5, "centre_eV": -5.12, "lower_mark_eV": -6.8, "upper_mark_eV": -2.7}, "Cu 3d": {"electrons_per_atom": 9.5, "centre_eV": -3.0, "lower_mark_eV": -6.5, "upper_mark_eV": -0.6}, "F 2p": {"electrons_per_atom": 5.7, "centre_eV": -5.14, "lower_mark_eV": -6.9, "upper_mark_eV": -3.1}}, "shares_within_0.3_eV_of_the_valence_band_top_percent": {"Cu 3d": 82, "F 2p": 15, "Tl 6p": 1, "the rest": 2}, "shares_within_0.3_eV_of_the_conduction_band_bottom_percent": {"Cu 3d": 73, "F 2p": 21, "Tl 6p": 2, "the rest": 3}, "shares_of_the_highest_filled_state_percent": {"Cu 3d": 81, "F 2p": 17, "the rest": 2}, "shares_of_the_lowest_empty_state_percent": {"Cu 3d": 73, "F 2p": 19, "Tl 6p": 3, "the rest": 5}}, "ground_state": {"method": "r²SCAN+U", "program": "our DFT code", "energy_above_hull_meV_per_atom": 98, "magnetic_order": "antiferromagnetic", "kind_of_order_is_decided_in_this_method": false}, "notes_on_the_results": {"notes": ["The remaining notes are on the crystal's structure and ground state.", "The crystal's relaxation began in space group I4_1/a with 14 atoms in the primitive cell, and didn't keep that symmetry.", "The lowest calculated mixture of competing phases rests on the fitted energy of Cu, with which that metal's compounds are usually off by 0.1 eV for each of its atoms, and seldom by over 0.3. Alloys and other metal-rich compounds of Cu are left out in r²SCAN+U, and one of them might lower the mixture.", "Against the structure on which the magnetic orders were first compared, the lowest one's relaxation strains the crystal by up to 13.7% and shifts atoms by up to 0.21 Å.", "The electrons with a U may settle in several states, and this is the lowest that a search found in this cell."]}, "run_times": {"this_property": ["Our DFT code, r²SCAN+U single point with density of states (28 atoms, 75 k-points, 486-point k-mesh for the density of states, spin-polarised): 5.0 min on 16 vCPUs (Intel Xeon)."]}}